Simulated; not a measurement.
{"formula": "BiGa2SbO8", "space_group": "Cmmm", "property": "relaxed structure and formation energy", "method": {"name": "r²SCAN", "program": "dft", "known_error": "On oxides and halides in our tests, it missed measured formation enthalpies by 0.07 eV per atom and volumes by 1% on average. Its competing phases and elements may have used any of our builds. Put on one zero, their energies agreed within 0.13 meV per atom in nine of ten, but about one magnetic run in fifty ended in another state."}, "notes": ["A learned potential took the relaxation's first steps, and DFT finished it. No distortion of lower symmetry was looked for, except any that an order of spins or orbitals brings, so the crystal may be unstable against one.", "The values with spin–orbit coupling rest on a further run, with no atom moved. All the others leave it out. In our tests on four compounds of Pb, formation energies lay 0.12 eV per atom below measured enthalpies on average without the coupling, and 0.03 below with it.", "The hull is built from a list of measured and predicted phases of these elements, in the same method. Most of those were relaxed by a learned potential and then loosely by DFT, which in a few left the potential's cell as it was.", "Without spin–orbit coupling, which lowers free atoms of Tl, Pb, Bi and Po, the cohesive energy is too high.", "A label such as O1 counts that element's sites, in the structure's order.", "Our list of phases has no other structure of this formula, so none was compared."], "caution": "Some of these results are doubtful; see the notes after them.", "values": {"formation_energy_eV_per_atom": -1.569, "energy_above_hull_meV_per_atom": 60, "cohesive_energy_eV_per_atom": 4.34, "band_gap_eV": 0.58, "gap_is_direct": true, "least_direct_gap_eV": 0.58, "density_g_per_cm3": 7.37, "volume_Å3_per_atom": 11.23, "magnetic_order": "none", "formation_energy_with_spin_orbit_eV_per_atom": -1.527, "band_gap_with_spin_orbit_eV": 0.62, "least_direct_gap_with_spin_orbit_eV": 0.62, "dimensions_of_bonding": 3, "is_polar": false, "nearest_neighbours_Å": {"Sb–O": 1.97, "Ga–O": 1.98, "Bi–O": 2.05}, "neighbours": {"Bi": "6 O (2 at 2.05 and 4 at 2.12 Å) [BiO₆ octahedron, angles 78 to 102°]", "Ga": "6 O (2 at 1.98, 2 at 1.99 and 2 at 2.00 Å) [GaO₆ octahedron, angles 72 to 104°]", "Sb": "6 O (2 at 1.97 and 4 at 2.00 Å) [SbO₆ octahedron, angles 83 to 97°]", "O1": "2 Ga at 2.00 Å and 1 Bi at 2.05 Å", "O2": "1 Sb at 1.97 Å and 2 Ga at 1.98 Å", "O3": "1 Ga at 1.99 Å, 1 Sb at 2.00 Å and 1 Bi at 2.12 Å"}, "shortest_distances_of_other_pairs_Å": {"Ga–Ga": 3.05, "Bi–Sb": 3.14, "Ga–Sb": 3.57, "Bi–Ga": 3.61}, "lowest_mixture_of_other_formulas": [{"formula": "BiSbO4", "space_group": "C2/c", "share_of_atoms": 0.5, "formation_energy_eV_per_atom": -1.516, "structure_is_from": "the Materials Project"}, {"formula": "Ga2O3", "space_group": "C2/m", "share_of_atoms": 0.417, "formation_energy_eV_per_atom": -2.087, "structure_is_from": "the Materials Project"}, {"formula": "O2", "space_group": "C2/m", "share_of_atoms": 0.083, "formation_energy_eV_per_atom": -0.028, "structure_is_from": "the Materials Project"}], "energy_above_that_mixture_meV_per_atom": 60}, "structure": {"cell": {"a": 6.463, "b": 6.634, "c": 6.288}, "sites": [["Bi", "2a", 0, 0, 0], ["Ga", "4l", 0, 0.5, 0.2572], ["Sb", "2d", 0, 0, 0.5], ["O", "4g", 0.3171, 0, 0], ["O", "4h", 0.305, 0, 0.5], ["O", "8n", 0, 0.1999, 0.2624]], "relaxed_in": "r²SCAN", "before_relaxation": {"source": "a calculated one from the Alexandria database", "space_group": "Cmmm", "cell": {"a": 6.566, "b": 6.762, "c": 6.376}, "sites": [["Bi", "2a", 0, 0, 0], ["Ga", "4l", 0, 0.5, 0.2575], ["Sb", "2d", 0, 0, 0.5], ["O", "4g", 0.3197, 0, 0], ["O", "4h", 0.3058, 0, 0.5], ["O", "8n", 0, 0.1995, 0.2637]]}}, "notes_on_the_results": {"notes": ["With a gap as narrow as this crystal's, r²SCAN can put the wrong valley lowest, as it does in Ge.", "Through its 6 O, Bi shares edges with 2 Sb, and corners with 8 Ga. Through its 6 O, Ga shares edges with 2 Ga, and corners with 4 Bi and 4 Sb. Through its 6 O, Sb shares edges with 2 Bi, and corners with 8 Ga.", "The formation energy is relative to rhombohedral Bi, α-Ga, rhombohedral Sb and O₂ molecules.", "No moments survive from a start with parallel spins.", "The band gap is direct, at Γ.", "Spin–orbit coupling changes the gap by at most a third, and on average narrows the direct gaps by under a third of the least one, so the bands are taken not to be inverted by it.", "At its size, the gap in r²SCAN is typically 20 to 40% too narrow, by our tests, and can be under half the real one."]}, "run_times": {"relaxation_and_ground_state": ["The learned potential PET-MAD, first guess at the structure, which DFT may not use (12 atoms): 15 s on 4 vCPUs (AMD EPYC).", "r²SCAN single point, 3 runs (12 atoms): from 8 s (96 k-points) to 14 s (256 k-points) on 4 vCPUs (AMD EPYC), summing to 31 s.", "r²SCAN relaxation (12 atoms, 150 k-points, 6 steps): 7 s on 16 vCPUs (AMD EPYC).", "r²SCAN single point with band energies (12 atoms, 192 k-points, bands at 172 k-points): 8 s on 16 vCPUs (AMD EPYC).", "r²SCAN single point with band energies (12 atoms, 192 k-points, bands at 4 k-points): 10 s on 4 vCPUs (AMD EPYC).", "r²SCAN+SOC single point with band energies, 2 runs (12 atoms, 96 k-points): 8 s (with a search for the band edges over many further k-points) and 10 s (bands at 9 k-points) on 16 vCPUs (AMD EPYC).", "Together these used 13 vCPU-minutes."]}}